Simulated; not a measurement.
{"formula": "CoS", "space_group": "P4/nmm", "property": "electric field gradients and quadrupole couplings", "method": {"name": "r²SCAN+rVV10", "program": "dft", "known_error": "In our tests on 74 crystals, none a known magnet or with a U, 83 quadrupole couplings lay typically 10% from the measured ones, but small ones can be far off, and in four salts with nearly degenerate d orbitals Fe's Mössbauer splittings were mostly 1.6 to 3 times too large."}, "notes": ["The gradients are for atoms at rest. Vzz is the tensor's principal value of largest size. A coupling is the size of eQVzz/h, for the isotope's tabulated quadrupole moment Q (Stone, IAEA, INDC(NDS)-0833, 2021).", "The gradients are those of the magnetic state, whose order, uneven filling of the orbitals or slight distortion can give a site a gradient or an asymmetry that the structure's symmetry forbids. Where it makes a site's atoms differ, the largest is given. An NQR line leaves out the hyperfine field of that order, which would split it.", "The remaining notes are on the crystal's structure and ground state.", "Without a U, r²SCAN+rVV10 can turn an insulating sulfide or selenide with moments into a metal, as r²SCAN did GaV₄S₈ in our tests, though most such metals had no gap in HSE06 either.", "r²SCAN+rVV10 can give a metal moments that are too large, or that the real one lacks, and can choose the wrong order."], "caution": "Some of these results are doubtful; see the notes after them.", "values": {"sites": {"Co": {"Vzz_1e21_V_per_m2": -1.5, "asymmetry": 0.0, "Vzz_axis": "along c", "isotope": "59Co", "quadrupole_coupling_size_MHz": 15.3, "highest_NQR_line_MHz": 3.27}, "S": {"Vzz_1e21_V_per_m2": -2.45, "asymmetry": 0.0, "isotope": "33S", "quadrupole_coupling_size_MHz": 4.11, "highest_NQR_line_MHz": 2.06}}}, "structure": {"origin_choice": 2, "cell": {"a": 3.606, "c": 4.82}, "sites": [["Co", "2a", 0.75, 0.25, 0], ["S", "2c", 0.25, 0.25, 0.2455]], "relaxed_in": "r²SCAN+rVV10", "starting_structure": "a calculated one from the Alexandria database"}, "ground_state": {"method": "r²SCAN+rVV10", "program": "dft", "energy_above_hull_meV_per_atom": 134, "magnetic_order": "antiferromagnetic", "kind_of_order_is_decided_in_this_method": false}, "notes_on_the_results": {"notes": ["By Löwdin's projections, Co's d orbitals hold 7.92 electrons, and dxy + dx²−y² − (dxz + dyz)/2 − dz² is −0.21, with z along the axis of Vzz. These counts move charge from anions to cations, so they compare only between sites with like neighbours, and to about 0.03 electron. A positive imbalance makes Vzz more positive, but uneven p orbitals, which aren't counted, often outweigh it.", "At S, a coarser mesh of k-points may change the gradient by up to a quarter, or by 0.04 × 10²¹ V/m² where it is small.", "The remaining notes are on the crystal's structure and ground state.", "The crystal's relaxation began in space group P2_1/m with 4 atoms in the primitive cell, and ended within 0.03 Å of the higher symmetry of space group P4/nmm.", "The crystal lies 134 meV per atom above another structure of this formula, one from our own calculations in space group F-43m.", "The magnetic order is undecided, since the lowest states are too close to rank with confidence."]}, "run_times": {"this_property": ["r²SCAN+rVV10 single point with electric field gradients, 2 runs (8 atoms, spin-polarised): 21 s (1,568 k-points) and 26 s (3,072 k-points) on 16 vCPUs (AMD EPYC).", "r²SCAN+rVV10 single point (8 atoms, 1,960 k-points, spin-polarised): 25 s on 16 vCPUs (AMD EPYC).", "Together these used 19 vCPU-minutes."]}}